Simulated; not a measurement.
{"formula": "MgRuIrO6", "space_group": "P-31c", "property": "orbital make-up of the electronic states", "method": {"name": "r²SCAN, with Löwdin's projections of the states", "program": "our DFT code", "known_error": "In our tests on 61 crystals, our DFT code and VASP agreed within 0.05 eV on a centre and 1 point on a share nine times in ten, but another choice of orbitals often changes a share by 10 to 60% of itself, and typically moves a centre by 0.1 eV, or by 0.3 for an early metal's d and 0.7 for a metal's p."}, "notes": ["Our DFT code projects the states on free atoms' orbitals, made orthogonal by Löwdin's method, and our own script averages over energy, so counts and shares are approximate.", "A shell's centre is the mean energy of the middle 80% of its filled states, over all its element's atoms, and its marks are the means around their 10% and 90% points. Its count includes its share of the bonds, so a formally empty shell has one too.", "What a shell has below the lowest energy that is counted, as in the 2s bands of N, O and F, is left out, so its count can be short.", "Energies are from the Fermi level, and states are counted down to −12 eV. A shell may have gaps between its marks, so its centre is a mean and needn't be a level. Weight in a distant band can pull a mark far out, and the centre too.", "Densities of states are of both spins, and are converged to about 5%, except beside narrow peaks and in dips. Those at the Fermi level are averaged over about 0.1 eV, so beside a steep edge they take in its tail.", "The rest of the states lies in shells that aren't named, such as most elements' outer s, or in no orbital, as between the atoms. Most metals' empty p shells aren't projected on, so their neighbours' counts and shares take in part of that weight.", "These states are calculated without spin–orbit coupling, which would split Ir 5d.", "The remaining notes are on the crystal's structure and ground state.", "Without a U, r²SCAN can turn an insulating oxide or halide with moments into a metal.", "The magnetic orders were compared without spin–orbit coupling, which is strong on Ru and Ir, and can change which is lowest.", "r²SCAN can give a metal moments that are too large, or that the real one lacks, and can choose the wrong order."], "structure": {"cell": {"a": 4.981, "c": 8.495}, "sites": [["Mg", "2c", "1/3", "2/3", 0.25], ["Ru", "2b", 0, 0, 0], ["Ir", "2d", "2/3", "1/3", 0.25], ["O", "12i", 0.0098, 0.3357, 0.6234]], "relaxed_in": "r²SCAN", "starting_structure": "a calculated one from the Alexandria database"}, "values": {"filled_shells": {"Ru 4d": {"electrons_per_atom": 5.7, "centre_eV": -4.38, "lower_mark_eV": -7.7, "upper_mark_eV": -0.9}, "Ir 5d": {"electrons_per_atom": 6.4, "centre_eV": -4.54, "lower_mark_eV": -7.7, "upper_mark_eV": -0.5}, "O 2p": {"electrons_per_atom": 4.9, "centre_eV": -4.23, "lower_mark_eV": -7.4, "upper_mark_eV": -1.5}}, "states_at_the_fermi_level_per_eV_per_atom": 0.41, "mean_states_per_eV_per_atom_in_ranges_from_the_fermi_level": {"−1.5 to 0 eV": 0.43, "−0.3 to 0 eV": 0.44, "0 to 0.3 eV": 0.47, "0 to 1.5 eV": 0.37}, "shares_at_the_fermi_level_percent": {"O 2p": 48, "Ir 5d": 34, "Ru 4d": 15, "the rest": 3}, "states_at_the_fermi_level_per_eV_per_atom_of_its_element": {"Ru 4d": 0.55, "Ir 5d": 1.25, "O 2p": 0.3}}, "ground_state": {"method": "r²SCAN", "program": "our DFT code", "energy_above_hull_meV_per_atom": 89, "magnetic_order": "ferrimagnetic"}, "notes_on_the_results": {"notes": ["Within 1.5 eV of the Fermi level the density of states, per eV and atom and averaged over about 0.1 eV, is highest (0.69) at +0.40 eV. It stays above half of that from −1.63 to +0.97 eV, which reaches beyond those 1.5 eV. Within 1.5 eV of the Fermi level it is lowest (0.000) at the upper end of that range."]}, "run_times": {"this_property": ["Our DFT code, r²SCAN single point with density of states (18 atoms, 320 k-points, 1,800-point k-mesh for the density of states, spin-polarised): 33 s on 16 vCPUs (AMD EPYC)."]}}